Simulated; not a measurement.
{"formula": "NaGdTe4", "space_group": "P4/nbm", "property": "Mössbauer parameters", "of": {"nucleus": "155Gd"}, "method": {"name": "r²SCAN+rVV10", "program": "dft", "known_error": "In our tests its isomer shifts missed 17 measured ones by 0.02 mm/s on average, of a range of 0.7."}, "notes": ["The parameters are for atoms at rest. Velocities are for the γ ray of 86.5 keV. The coupling is eQVzz, for the ground level's tabulated quadrupole moment Q of +1270 mb (Stone, IAEA, INDC(NDS)-0833, 2021).", "The isomer shift is against a source in SmPd₃, from the density at the nucleus by a straight line that is fitted to the measured shifts of 17 sites. Thirteen of those sites are in closely related silicides, and none is in an oxide. In our tests on three metals, Vzz was 0.4 to 1.6 times the measured one.", "Spin–orbit coupling is left out, which can move the gradients at and beside Gd and Te. In our tests it moved some heavy elements' by next to nothing, and Bi's in Bi₂Se₃ by over half.", "The gradients are those of the magnetic state, whose order, uneven filling of the orbitals or slight distortion can give a site a gradient or an asymmetry that the structure's symmetry forbids.", "The remaining notes are on the crystal's structure and ground state.", "r²SCAN+rVV10 can choose the wrong magnetic order, or give one to a crystal that really has none."], "caution": "The crystal's structure or ground state is in some doubt; see the notes after the results.", "structure": {"origin_choice": 2, "cell": {"a": 6.806, "c": 7.957}, "sites": [["Na", "2a", 0.25, 0.25, 0], ["Gd", "2b", 0.25, 0.25, 0.5], ["Te", "8m", 0.1049, 0.8951, 0.2639]], "relaxed_in": "r²SCAN+rVV10", "starting_structure": "a calculated one, made by putting other elements into a structure from the Materials Project or the Crystallography Open Database and relaxing it with the learned potential PET-OMat"}, "values": {"sites": {"Gd": {"isomer_shift_mm_per_s": 0.61, "quadrupole_coupling_mm_per_s": 1.31, "Vzz_1e21_V_per_m2": 2.98, "asymmetry": 0.01, "Vzz_axis": "along c"}}}, "ground_state": {"method": "r²SCAN+rVV10", "program": "dft", "energy_above_hull_meV_per_atom": 17, "magnetic_order": "antiferromagnetic"}, "notes_on_the_results": {"notes": ["No hyperfine field is given, since in our tests at Eu and Gd its contact part was 3 to 8 times the whole measured field.", "The remaining notes are on the crystal's structure and ground state.", "In r²SCAN+rVV10, a gap as narrow as this crystal's is often half the real one, or less."]}, "run_times": {"this_property": ["r²SCAN+rVV10 single point with electric field gradients (24 atoms, 48 k-points, spin-polarised): 57 s on 16 vCPUs (Intel Xeon)."]}}